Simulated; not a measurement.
{"material": "amorphous Sn₄₇In₂₃Ga₂₀Zn₁₀ oxide", "family": "amorphous oxide semiconductors", "design": {"base": "Sn", "second": "Ga", "second_percent": 20, "third": "Zn", "third_percent": 10, "fourth": "In", "fourth_percent": 23}, "nominal_atomic_percent": {"Ga": 7.45, "In": 8.57, "O": 62.76, "Sn": 17.5, "Zn": 3.72}, "method": "One cell of this glass, which learned potentials quenched from the melt and DFT then relaxed. One cell's values scatter about the glass's. Springs kept the hot anions from pairing. So fast a quench leaves more disorder than a real glass has, and the composition may really crystallise or unmix. VASP then calculated the cells in r²SCAN+rVV10 at one k-point, without spin. A cell counts as relaxed if no force is over 0.15 eV/Å. A learned potential proposes how the ions follow a strain or a field, and directions in which it slides are pinned. That can leave one cell's modulus a fifth too high. The moduli are Voigt's averages, an upper bound. Neighbours are counted within 1.32 times the cation's usual distance to its three nearest anions, and their means are over the cations. The mean bond length averages each kind of bond's median. The formation energy is from the elements' crystals and molecules, whose runs had their own cutoff and k-meshes, with no correction. The electrons' responses are plain r²SCAN's. ε∞ is from our DFT code, by perturbation theory on a 3×3×3 mesh, with the cells as VASP had relaxed them. The ions' part of κ is VASP's, with Born charges from a finite field at one k-point. The spectrum is VASP's, of independent electrons on a 3×3×3 mesh, with the empty bands raised by HSE06's shift. Tauc's line is fitted where α is 30,000 to 200,000 per cm, and no gap is given where it ends well below the cells' lowest transitions. The index is at 633 nm, from our DFT code's ε∞, with that spectrum's dispersion.", "check_against_measurements": {"summary": "Against measurements on dense films and bulk glasses of oxides and oxynitrides, this method's mean error, and its root-mean-square error in a change, were: density 1% low and 5% (45 cases); Young's modulus 18% low and 21% (29 cases); index 1% high and 3% (34 cases); dielectric constant κ 3% low and 37% (76 cases); Tauc gap 13% low and 23% (31 cases, and 1 with no value). Over amorphous materials of all sorts, they were 1% high and 2% for 50 bond lengths, and 1% high and 13% for 53 coordination numbers. No formation energy or thermal conductivity was compared. Those cases had ε∞ from VASP's finite field at one k-point, so the index and κ with our DFT code's ε∞ haven't been compared with measurements.", "properties": {"density": {"bar": "met", "least_change_taken_as_resolved": "12%"}, "Young's modulus": {"bar": "missed, with an error in a change of 21% (23% among films), against a bar of 11% and 64% for predicting no change", "least_change_taken_as_resolved": "26%"}, "refractive index": {"bar": "missed, with an error in a change of 4.1% among films, against a bar of 3.5% and 19% for predicting no change", "least_change_taken_as_resolved": "7%"}, "dielectric constant κ": {"bar": "missed, with an error in a change of 37% (45% among films), against a bar of 15% and 90% for predicting no change", "least_change_taken_as_resolved": "57%"}, "mean bond length": {"bar": "missed, with an error in a change of 2.7% among films, against a bar of 2% and 22% for predicting no change", "least_change_taken_as_resolved": "4%"}, "mean coordination number": {"bar": "missed, with an error in a change of 13% (15% among films), against a bar of 10% and 69% for predicting no change", "least_change_taken_as_resolved": "17%"}}}, "atoms_in_the_cell": {"Ga": 7, "In": 9, "O": 63, "Sn": 18, "Zn": 3}, "density_g_per_cm3": 6.182, "youngs_modulus_gpa": 123.401, "mean_coordination": 5.432, "mean_bond_length_angstrom": 2.049, "formation_energy_ev_per_atom": -1.793, "static_dielectric_constant": 12.674, "refractive_index": 2.068, "bulk_modulus_gpa": 116.273, "shear_modulus_gpa": 46.633, "electronic_dielectric_constant": 4.082, "hse06_gap_between_levels_at_gamma_ev": 2.529, "failures": [], "structure_from_the_learned_potential": {"cubic_cell_side_angstrom": 10.942, "positions_angstrom": {"Ga": [[1.487, 8.762, 8.262], [3.38, 6.288, 9.28], [4.993, 6.086, 4.154], [7.696, 1.903, 6.901], [10.792, 3.764, 3.735], [2.439, 6.861, 3.872], [5.464, 6.648, 7.274]], "In": [[10.31, 7.097, 2.302], [1.027, 4.483, 0.568], [6.686, 0.406, 9.974], [0.939, 5.773, 6.893], [9.089, 1.935, 1.339], [8.568, 4.944, 6.296], [2.945, 0.634, 0.784], [4.734, 8.758, 10.456], [1.854, 8.05, 0.774]], "O": [[5.85, 5.611, 2.694], [1.019, 9.039, 10.057], [10.789, 0.673, 0.588], [4.801, 10.601, 4.054], [3.303, 9.598, 1.171], [3.598, 2.505, 5.021], [5.278, 2.536, 3.11], [7.383, 1.938, 0.157], [0.159, 9.185, 6.968], [7.145, 5.951, 7.669], [8.153, 10.17, 10.91], [8.372, 0.169, 2.587], [2.063, 4.078, 6.709], [2.386, 9.732, 4.866], [7.703, 3.725, 1.895], [1.316, 4.048, 2.587], [4.931, 10.507, 9.324], [3.061, 9.43, 7.509], [10.291, 0.204, 8.966], [4.852, 7.487, 8.78], [8.715, 10.071, 5.539], [4.898, 5.515, 5.873], [5.991, 9.219, 1.083], [10.304, 3.231, 10.906], [7.647, 0.403, 8.016], [9.431, 8.69, 9.181], [0.167, 3.03, 8.464], [2.643, 1.343, 2.772], [9.708, 1.46, 6.309], [8.171, 3.467, 7.801], [4.725, 0.251, 6.475], [9.985, 5.788, 7.736], [5.668, 4.003, 10.382], [1.861, 1.016, 6.685], [4.098, 7.8, 4.016], [1.316, 7.9, 2.883], [0.986, 2.474, 4.636], [8.41, 5.497, 9.981], [3.516, 7.144, 0.001], [3.296, 5.259, 3.808], [9.768, 7.939, 4.293], [1.917, 6.965, 8.278], [2.166, 0.446, 9.611], [1.42, 7.113, 5.388], [5.807, 8.163, 6.108], [6.92, 8.762, 3.522], [0.154, 10.764, 4.242], [10.464, 4.28, 5.618], [2.431, 4.788, 9.938], [8.256, 7.144, 1.711], [4.478, 5.055, 8.256], [9.785, 5.191, 3.023], [7.685, 6.107, 4.805], [2.005, 2.507, 0.121], [3.981, 3.89, 1.318], [4.71, 1.623, 0.185], [10.023, 9.03, 1.481], [3.815, 2.413, 8.367], [7.432, 1.464, 5.079], [0.482, 6.453, 0.647], [8.37, 8.201, 7.08], [9.685, 2.358, 3.285], [5.858, 2.788, 6.431]], "Sn": [[7.909, 9.242, 1.803], [3.765, 3.325, 10.212], [10.168, 9.889, 10.634], [4.257, 9.366, 5.647], [3.468, 0.422, 8.069], [0.52, 1.674, 9.899], [3.207, 3.334, 3.07], [5.949, 3.035, 1.234], [9.207, 0.712, 4.356], [0.461, 8.884, 4.942], [8.661, 6.972, 8.689], [1.997, 0.758, 4.593], [9.266, 10.106, 7.516], [7.793, 5.509, 2.749], [5.434, 1.462, 4.838], [4.077, 3.752, 6.757], [0.509, 2.594, 6.567], [7.846, 8.21, 5.149]], "Zn": [[9.574, 4.08, 9.263], [4.866, 9.26, 2.641], [6.835, 4.539, 9.06]]}}, "structure_relaxed_by_dft": {"cubic_cell_side_angstrom": 10.931, "positions_angstrom": {"Ga": [[1.481, 8.761, 8.25], [3.38, 6.277, 9.278], [5.006, 6.083, 4.139], [7.687, 1.906, 6.897], [10.779, 3.762, 3.735], [2.438, 6.84, 3.888], [5.459, 6.65, 7.266]], "In": [[10.297, 7.088, 2.307], [1.018, 4.477, 0.556], [6.676, 0.397, 9.958], [0.937, 5.757, 6.906], [9.079, 1.93, 1.335], [8.555, 4.938, 6.285], [2.923, 0.626, 0.781], [4.716, 8.746, 10.454], [1.848, 8.038, 0.787]], "O": [[5.835, 5.604, 2.651], [1.043, 9.04, 10.056], [10.794, 0.664, 0.599], [4.819, 10.591, 4.051], [3.293, 9.582, 1.182], [3.603, 2.502, 5.011], [5.28, 2.522, 3.099], [7.375, 1.925, 0.152], [0.161, 9.204, 6.947], [7.144, 5.954, 7.649], [8.152, 10.14, 10.878], [8.36, 0.162, 2.575], [2.07, 4.071, 6.704], [2.394, 9.725, 4.85], [7.694, 3.712, 1.896], [1.307, 4.059, 2.579], [4.915, 10.496, 9.318], [3.064, 9.418, 7.486], [10.28, 0.22, 8.961], [4.857, 7.492, 8.782], [8.715, 10.055, 5.526], [4.886, 5.513, 5.865], [5.984, 9.228, 1.074], [10.274, 3.223, 10.897], [7.634, 0.394, 8.008], [9.484, 8.67, 9.162], [0.17, 3.037, 8.458], [2.63, 1.338, 2.763], [9.71, 1.442, 6.315], [8.165, 3.469, 7.803], [4.74, 0.257, 6.47], [9.964, 5.814, 7.71], [5.659, 3.997, 10.378], [1.866, 1.008, 6.674], [4.097, 7.792, 4.012], [1.308, 7.892, 2.903], [0.994, 2.475, 4.629], [8.391, 5.508, 9.975], [3.51, 7.121, 0.023], [3.3, 5.238, 3.817], [9.761, 7.901, 4.319], [1.915, 6.959, 8.277], [2.163, 0.457, 9.589], [1.438, 7.111, 5.418], [5.801, 8.161, 6.094], [6.918, 8.754, 3.519], [0.154, 10.748, 4.226], [10.449, 4.272, 5.62], [2.411, 4.771, 9.908], [8.246, 7.137, 1.704], [4.494, 5.05, 8.257], [9.764, 5.191, 3.033], [7.647, 6.093, 4.793], [1.992, 2.505, 0.128], [3.964, 3.889, 1.317], [4.695, 1.611, 0.189], [10.02, 9.02, 1.491], [3.821, 2.411, 8.357], [7.434, 1.47, 5.061], [0.476, 6.445, 0.65], [8.326, 8.227, 7.099], [9.677, 2.347, 3.28], [5.865, 2.799, 6.42]], "Sn": [[7.898, 9.229, 1.793], [3.754, 3.316, 10.203], [10.169, 9.876, 10.628], [4.258, 9.365, 5.641], [3.47, 0.421, 8.056], [0.515, 1.675, 9.89], [3.191, 3.329, 3.067], [5.937, 3.027, 1.23], [9.198, 0.705, 4.344], [0.471, 8.868, 4.93], [8.649, 6.978, 8.681], [1.991, 0.755, 4.583], [9.268, 10.119, 7.502], [7.778, 5.499, 2.736], [5.435, 1.465, 4.829], [4.082, 3.753, 6.748], [0.518, 2.589, 6.564], [7.838, 8.199, 5.151]], "Zn": [[9.54, 4.066, 9.261], [4.85, 9.251, 2.637], [6.805, 4.554, 9.045]]}}, "run_times": ["r²SCAN response to a field in our DFT code, 4 runs (99 to 102 atoms): 29 to 35 s each on one H100."]}